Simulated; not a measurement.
{"material": "amorphous SiO₂/largely crystalline HfO₂ with an oxide layer of 50% Dy and 50% Sn", "family": "dipole layers between amorphous silica and largely crystalline hafnia", "design": {"dopant": "Sn", "codopant": "Dy", "share": 50}, "added_cations_1e14_per_cm2": {"Dy": 3.63, "Sn": 3.63}, "method": "Learned potentials made this structure. NEP89 quenched the two films, and PET-MAD relaxed them, and then, with every mass set to 25 u, melted the middle of the stack at 5000 K, held it at 3200 K for 4.5 ps, cooled it to 1400 K in 9 ps and then to 100 K, and relaxed it. r²SCAN in our DFT code at 500 eV (PAW, Γ point, dipole correction) then relaxed it for up to 12 steps, towards 0.12 eV/Å. Atoms tagged 0 stayed where the potentials put them, and those tagged 2 moved as one body. The undoped stacks' and crystalline oxides' values were calculated beforehand in our DFT code, with the same PAW files. A threshold shift is the vacuum step of a blank, which is the same stack with a layer of HfO₂, less this stack's. The learned potential is poor for open 4f shells, so it melted Y in place of Dy, and only the DFT relaxation tells the two apart. There Dy is trivalent, with its 4f electrons held in the core, so their levels are left out of the gap.", "check_against_measurements": "This method missed its check: for six elements, differences between mean shifts were 0.32 V off, where 0.25 was allowed and predicting no change gives 0.44. That supports a large change's direction, and not its size. The other quantities are unchecked. Measured with Dy alone, in other stacks: about −0.25 V from a 1 nm cap, of which an unknown share reached the interface (Van Elshocht et al., Journal of Vacuum Science and Technology B 27, 209, 2009). No measured shift was compared for Sn.", "limits": "There is no silicon channel, gate metal or fixed charge, and the layer was put at the interface by hand. The potentials have no explicit long-range electrostatics. PET-MAD's energies favour large dipoles more than r²SCAN's do, so it probably exaggerates differences between layers. The slab's free faces can set its gap. The melt's height is fixed by an assumed volume for each oxide, which the added thickness mostly repeats.", "note": "This is one small glass. Its step scatters from glass to glass by 0.6 to 1.2 V, depending on the layer, so only the mean of many is a prediction. A state's shares are as our DFT code divides it among the atoms, and another division would give other shares.", "caution": "Some of these results are doubtful; see the notes after them.", "zero_of_the_shifts": "The blank only adds HfO₂ to HfO₂, which should shift nothing, yet its vacuum step lies 0.26 ± 0.05 V from that of the stack with no layer, for an unknown cause. So the zero of these shifts is unsure by about that much, and those from the blank were mostly more negative than the measured ones. This layer's mean shift is negative from the blank and positive from the stack with no layer, so the calculation doesn't show which way it moves a threshold.", "threshold_shift_of_all_cells_V": {"mean": -0.231, "standard_error": 0.069, "cells": 121, "mean_from_the_stack_with_no_layer": 0.03}, "left_out_of_the_mean_because": "the gap was under 0.2 eV", "r2SCAN": {"vacuum_step_hafnia_less_silica_eV": -0.722, "slab_gap_eV": 0.027, "highest_filled_state_shares": {"O": 0.94, "Si": 0.0, "Hf": 0.04, "Sn": 0.02, "Dy": 0.0}, "lowest_empty_state_shares": {"O": 0.75, "Si": 0.01, "Hf": 0.02, "Sn": 0.21, "Dy": 0.0}, "threshold_shift_V": -0.254, "largest_force_left_eV_per_angstrom": 0.081, "dopants": {"Dy": {"effective_coordination_number": 4.7, "oxygen_bond_angstrom": 2.222, "share_of_its_oxygens_on_Si": 0.44, "share_of_its_oxygens_on_Hf": 0.5}, "Sn": {"effective_coordination_number": 4.86, "oxygen_bond_angstrom": 2.052, "share_of_its_oxygens_on_Si": 0.33, "share_of_its_oxygens_on_Hf": 0.47}}, "Si_O_Si_bridges": 42, "oxygens_on_one_Si": 12, "O_O_bonds": 0}, "structure_from_the_learned_potentials": {"cell_angstrom": [10.5, 10.5, 29.0], "elements": "O O O O O O Si O Si Si Si O O O O O Si Si Si O O O O O O Si Si Si O O O Si O O O O Si O O O O Si O O O O Si Si O O Si Si O O Si O O O O O Si Si Si Si O O O Si O O O Si O O Hf O O Hf O Hf O O O Hf O Hf O O O O Hf O Hf Hf Hf Hf O O O O O O Hf O O O Hf O Hf O O O O Hf O O Hf Hf O O O Hf O O Hf O Hf O O O Hf Hf O O O Hf Hf O O O O Hf O O O O Sn O O Sn O Sn O O Dy O Dy O Dy O O Dy Sn O O O", "tags": "1011100110110100010100100110001000010111100100001000111100111110010101012111221222212211122121112112112221111211222212122112211221112212211122211111111111111111111111", "positions_angstrom": [[7.854, 2.435, 9.8], [5.072, 6.774, 6.299], [4.907, 6.596, 10.218], [7.701, 4.387, 11.356], [0.217, 8.306, 11.626], [7.881, 7.636, 5.962], [1.552, 8.604, 6.304], [6.074, 9.281, 10.633], [4.607, 5.239, 9.435], [4.148, 9.952, 6.136], [7.774, 0.947, 14.14], [9.36, 6.155, 11.9], [2.979, 3.093, 6.206], [3.156, 2.228, 12.001], [3.766, 5.393, 8.028], [9.77, 1.144, 8.393], [4.413, 2.364, 6.437], [5.818, 9.706, 12.193], [8.202, 1.289, 8.797], [3.74, 4.316, 10.508], [1.189, 4.68, 7.788], [5.832, 3.13, 6.129], [1.777, 0.057, 12.232], [2.469, 7.542, 7.168], [9.342, 5.638, 5.24], [9.192, 7.721, 11.639], [3.148, 0.62, 11.691], [9.357, 4.074, 5.687], [6.7, 7.83, 8.153], [0.802, 9.751, 7.168], [0.997, 6.822, 9.59], [0.252, 5.694, 8.649], [4.373, 0.968, 5.589], [9.897, 6.681, 7.648], [2.63, 5.498, 5.706], [6.021, 4.393, 9.207], [3.447, 0.871, 8.59], [4.756, 4.006, 13.102], [0.743, 9.66, 9.6], [5.693, 2.695, 11.19], [8.329, 7.951, 10.27], [7.42, 2.819, 6.409], [1.883, 1.278, 8.407], [3.556, 2.476, 14.905], [0.444, 3.66, 5.599], [4.423, 2.023, 8.026], [1.805, 4.212, 6.331], [0.62, 0.262, 8.407], [6.938, 0.052, 13.03], [3.784, 10.035, 7.729], [9.432, 7.019, 6.108], [6.34, 7.835, 6.576], [4.425, 10.451, 12.43], [9.686, 4.897, 9.553], [7.159, 8.79, 9.496], [10.307, 3.689, 11.776], [8.34, 2.939, 5.001], [7.462, 1.465, 7.342], [8.862, 10.462, 14.92], [3.619, 0.56, 10.134], [4.261, 3.322, 11.681], [9.344, 4.73, 11.132], [3.586, 4.021, 14.353], [3.541, 6.37, 6.754], [8.438, 3.956, 7.085], [7.772, 10.252, 9.124], [2.795, 9.296, 5.431], [6.792, 3.514, 10.329], [5.598, 9.187, 6.011], [7.013, 6.078, 14.354], [0.24, 7.899, 5.565], [1.246, 8.288, 10.332], [7.699, 2.938, 21.981], [1.959, 10.027, 15.559], [3.026, 6.275, 19.767], [1.986, 9.372, 18.806], [7.698, 9.939, 21.981], [3.86, 1.184, 22.478], [0.976, 1.492, 19.966], [1.194, 6.433, 23.573], [7.742, 1.186, 23.938], [10.226, 6.435, 22.179], [10.226, 2.935, 22.181], [3.869, 9.924, 19.623], [2.489, 4.684, 23.949], [1.195, 2.933, 23.574], [7.863, 8.293, 18.316], [2.764, 8.332, 10.801], [9.956, 10.047, 17.989], [7.742, 4.686, 23.936], [6.449, 2.933, 23.568], [3.048, 4.815, 18.044], [9.112, 4.684, 22.465], [9.766, 2.87, 19.655], [2.655, 2.83, 19.49], [7.728, 9.849, 19.686], [0.048, 1.184, 23.994], [6.655, 6.347, 17.187], [4.279, 7.729, 16.227], [5.302, 1.183, 23.999], [9.006, 0.947, 20.292], [8.638, 2.802, 18.086], [1.195, 9.933, 23.574], [0.048, 4.685, 23.995], [2.448, 6.437, 21.992], [4.245, 9.706, 17.709], [5.707, 8.176, 17.613], [0.892, 3.78, 18.969], [2.638, 8.624, 16.788], [10.225, 9.933, 22.182], [8.883, 7.739, 15.598], [7.352, 0.357, 17.88], [4.973, 9.934, 22.186], [6.449, 6.432, 23.567], [2.489, 1.187, 23.95], [5.302, 8.182, 23.999], [2.101, 1.74, 15.952], [9.112, 1.184, 22.466], [3.815, 1.274, 20.342], [2.447, 2.938, 21.99], [7.7, 6.438, 21.98], [5.051, 5.015, 17.275], [1.198, 3.575, 16.113], [2.49, 8.186, 23.947], [3.861, 8.183, 22.476], [1.556, 6.992, 16.5], [1.178, 5.2, 17.3], [5.302, 4.683, 23.998], [7.741, 8.185, 23.935], [9.624, 5.606, 17.503], [0.375, 10.124, 19.712], [6.952, 2.322, 17.21], [0.048, 8.182, 23.996], [4.973, 2.934, 22.186], [2.25, 4.516, 13.664], [6.449, 9.932, 23.568], [9.113, 8.184, 22.465], [9.376, 8.602, 20.338], [5.843, 9.297, 19.618], [3.622, 4.508, 20.428], [4.973, 6.433, 22.184], [3.86, 4.683, 22.477], [2.447, 9.94, 21.991], [9.149, 4.628, 20.373], [3.597, 8.12, 20.453], [6.932, 4.093, 16.161], [7.22, 7.999, 14.253], [1.136, 6.478, 19.171], [5.701, 8.263, 12.955], [8.253, 5.755, 16.067], [6.644, 9.042, 15.876], [8.504, 9.468, 16.712], [2.732, 1.793, 17.825], [8.479, 2.171, 13.385], [0.504, 10.041, 13.824], [4.672, 6.667, 18.61], [9.459, 6.549, 19.439], [6.796, 1.664, 15.229], [0.277, 3.525, 13.848], [5.427, 3.209, 18.081], [4.279, 4.917, 15.482], [7.135, 3.858, 13.934], [3.844, 7.002, 11.954], [9.138, 4.595, 14.706], [0.683, 1.51, 14.494], [8.62, 8.506, 12.916]]}, "structure_after_r2SCAN": {"cell_angstrom": [10.5, 10.5, 29.0], "elements": "O O O O O O Si O Si Si Si O O O O O Si Si Si O O O O O O Si Si Si O O O Si O O O O Si O O O O Si O O O O Si Si O O Si Si O O Si O O O O O Si Si Si Si O O O Si O O O Si O O Hf O O Hf O Hf O O O Hf O Hf O O O O Hf O Hf Hf Hf Hf O O O O O O Hf O O O Hf O Hf O O O O Hf O O Hf Hf O O O Hf O O Hf O Hf O O O Hf Hf O O O Hf Hf O O O O Hf O O O O Sn O O Sn O Sn O O Dy O Dy O Dy O O Dy Sn O O O", "tags": "1011100110110100010100100110001000010111100100001000111100111110010101012111221222212211122121112112112221111211222212122112211221112212211122211111111111111111111111", "positions_angstrom": [[7.75, 2.372, 9.834], [5.072, 6.774, 6.299], [4.832, 6.448, 10.327], [7.638, 4.426, 11.285], [0.086, 8.323, 11.617], [7.881, 7.636, 5.962], [1.552, 8.604, 6.304], [5.993, 9.227, 10.556], [4.53, 5.142, 9.439], [4.148, 9.952, 6.136], [7.55, 0.74, 14.108], [9.435, 6.058, 11.853], [2.979, 3.093, 6.206], [3.052, 2.156, 11.985], [3.766, 5.393, 8.028], [9.77, 1.144, 8.393], [4.413, 2.364, 6.437], [5.645, 9.57, 12.104], [8.202, 1.289, 8.797], [3.613, 4.191, 10.428], [1.189, 4.68, 7.788], [5.832, 3.13, 6.129], [1.677, -0.031, 12.183], [2.469, 7.542, 7.168], [9.342, 5.638, 5.24], [9.115, 7.605, 11.623], [3.042, 0.557, 11.669], [9.357, 4.074, 5.687], [6.7, 7.83, 8.153], [0.802, 9.751, 7.168], [0.981, 6.815, 9.613], [0.252, 5.694, 8.649], [4.373, 0.968, 5.589], [9.897, 6.681, 7.648], [2.63, 5.498, 5.706], [5.931, 4.307, 9.202], [3.447, 0.871, 8.59], [4.442, 4.054, 13.09], [0.782, 9.646, 9.601], [5.64, 2.767, 11.337], [8.265, 7.877, 10.263], [7.42, 2.819, 6.409], [1.883, 1.278, 8.407], [3.251, 2.453, 14.856], [0.444, 3.66, 5.599], [4.423, 2.023, 8.026], [1.805, 4.212, 6.331], [0.62, 0.262, 8.407], [6.79, -0.271, 13.038], [3.784, 10.035, 7.729], [9.432, 7.019, 6.108], [6.34, 7.835, 6.576], [4.315, 10.382, 12.417], [9.677, 4.867, 9.508], [7.152, 8.776, 9.477], [10.133, 3.5, 11.685], [8.34, 2.939, 5.001], [7.462, 1.465, 7.342], [8.634, 10.288, 14.923], [3.594, 0.516, 10.131], [4.112, 3.285, 11.674], [9.291, 4.649, 11.065], [3.242, 4.0, 14.312], [3.541, 6.37, 6.754], [8.438, 3.956, 7.085], [7.791, 10.234, 9.142], [2.795, 9.296, 5.431], [6.722, 3.486, 10.349], [5.598, 9.187, 6.011], [6.64, 5.884, 14.238], [0.24, 7.899, 5.565], [1.18, 8.27, 10.373], [7.221, 2.65, 21.891], [1.525, 9.872, 15.475], [2.583, 6.014, 19.679], [1.582, 9.139, 18.743], [7.22, 9.651, 21.892], [3.382, 0.896, 22.388], [0.546, 1.22, 19.883], [0.717, 6.145, 23.484], [7.264, 0.898, 23.848], [9.749, 6.147, 22.09], [9.748, 2.647, 22.092], [3.471, 9.637, 19.552], [2.011, 4.396, 23.86], [0.717, 2.645, 23.484], [7.434, 8.034, 18.2], [2.685, 8.249, 10.953], [9.552, 9.74, 17.984], [7.264, 4.398, 23.847], [5.971, 2.645, 23.478], [2.629, 4.529, 17.982], [8.634, 4.396, 22.376], [9.34, 2.586, 19.588], [2.215, 2.549, 19.419], [7.325, 9.574, 19.604], [-0.429, 0.896, 23.904], [6.201, 6.105, 17.103], [3.851, 7.732, 15.948], [4.825, 0.895, 23.909], [8.579, 0.662, 20.21], [8.242, 2.547, 17.989], [0.717, 9.645, 23.484], [-0.43, 4.397, 23.906], [1.971, 6.149, 21.902], [3.844, 9.452, 17.604], [5.334, 7.959, 17.502], [0.451, 3.499, 18.861], [2.185, 8.481, 16.726], [9.747, 9.645, 22.093], [8.522, 7.486, 15.567], [6.958, 0.097, 17.779], [4.495, 9.646, 22.096], [5.971, 6.145, 23.477], [2.012, 0.899, 23.861], [4.824, 7.895, 23.909], [1.777, 1.599, 15.831], [8.634, 0.896, 22.376], [3.361, 0.986, 20.252], [1.969, 2.65, 21.901], [7.222, 6.15, 21.891], [4.635, 4.736, 17.248], [0.838, 3.397, 15.991], [2.012, 7.898, 23.858], [3.384, 7.895, 22.387], [1.246, 6.763, 16.523], [0.748, 4.945, 17.272], [4.824, 4.396, 23.909], [7.263, 7.897, 23.846], [9.204, 5.367, 17.42], [-0.031, 9.845, 19.712], [6.566, 2.069, 17.131], [-0.43, 7.894, 23.906], [4.495, 2.646, 22.096], [1.907, 4.491, 13.603], [5.971, 9.644, 23.478], [8.635, 7.896, 22.376], [8.917, 8.311, 20.26], [5.433, 9.016, 19.485], [3.175, 4.243, 20.339], [4.496, 6.145, 22.095], [3.382, 4.395, 22.388], [1.969, 9.652, 21.902], [8.697, 4.335, 20.286], [3.178, 7.836, 20.363], [6.481, 3.858, 16.064], [6.973, 7.788, 14.159], [0.679, 6.172, 19.137], [5.427, 8.067, 12.775], [7.817, 5.521, 16.009], [6.299, 8.813, 15.749], [8.153, 9.231, 16.649], [2.307, 1.552, 17.716], [8.208, 1.952, 13.297], [0.239, 9.94, 13.67], [4.138, 6.501, 18.378], [8.999, 6.256, 19.388], [6.506, 1.439, 15.131], [-0.06, 3.418, 13.791], [5.049, 2.928, 18.034], [3.852, 4.911, 15.471], [6.812, 3.623, 13.852], [3.78, 6.909, 11.986], [8.731, 4.382, 14.644], [0.424, 1.402, 14.313], [8.462, 8.276, 12.916]]}, "notes_on_the_results": {"known_limit": "Where our DFT code holds a lanthanide's 4f shell in the core, it uses pslibrary's PAW files with an added f projector. That projector was set by agreement with VASP, so a repeat in VASP isn't wholly independent. "}, "run_times": ["melt and quench of 2 cells with the learned potential PET-MAD, 64 runs (166 atoms): 2,540 to 7,335 s each on 4 vCPUs (AMD EPYC, Intel Xeon).", "r²SCAN relaxation in our DFT code, 127 runs (166 atoms): 110 to 2,167 s each on 16 vCPUs (AMD EPYC, Intel Xeon).", "HSE06 single point in our DFT code, 3 runs (166 atoms): 571 to 743 s each on 16 vCPUs (AMD EPYC)."]}